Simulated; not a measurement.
{"formula": "NbRu2Zn", "space_group": "Fm-3m", "property": "optical response and colour of a metal", "method": {"name": "r²SCAN", "program": "dft", "known_error": "In our tests on 21 metals, its reflectance near 633 nm missed the measured one by 4 percentage points in the median, but by 19 to 28 in copper, TiN and AuAl₂, and in an earlier test by 38 in VN."}, "notes": ["The spectrum is that of independent particles, without local fields or spin–orbit coupling. The free electrons' damping isn't calculated, but taken as 0.1 eV. The transitions between bands are smeared by 0.1 eV, and their lifetimes, which would smooth peaks and dips, are left out.", "A reflectance is a flat surface's at normal incidence, and the colour is that of its mirror reflection in daylight. They and ε are means over polarisations. The film is free-standing and has that mean ε, and the sunlight is AM1.5G. The sphere is far smaller than the wavelength, and a value for a range is a mean over photon energy.", "The lowest plasmon is taken as the first energy at which ε₁ rises through zero with an ε₂ under 2, or under 5 if that zero is sharp. The strongest peak of energy loss can lie far higher. Over 8 eV ε₁ often grazes zero, so the plasmon can be many eV wide, and another zero could have counted. Its energy hasn't been tested against measurement."], "caution": "The crystal's structure or ground state is in some doubt; see the notes after the results.", "values": {"unscreened_plasma_energy_of_free_electrons_eV": 4.95, "lowest_plasmon_eV": 15.25, "interband_onset_eV": null, "reflectance_percent": {"450 nm": 59, "550 nm": 56, "633 nm": 53, "650 nm": 53}, "permittivity_at_633_nm": {"ε1": 20, "ε2": 26}, "interband_ε2": {"0.5 eV": 88, "0.75 eV": 15, "1 eV": 5.9, "1.25 eV": 9.0, "1.5 eV": 17, "2 eV": 26, "3 eV": 48, "5 eV": 12}, "colour_CIELAB": {"L*": 79, "a*": 2, "b*": -4, "C*": 4}, "sunlight_absorbed_by_an_opaque_piece_percent": 43, "daylight_through_a_10_nm_film_percent": 14, "absorption_of_a_small_sphere_in_water_um2_per_um3": {"400 to 700 nm": 5.6, "700 to 1350 nm": 5.1}, "mean_interband_ε2_from_800_to_2500_nm": 17}, "structure": {"cell": {"a": 6.145}, "sites": [["Nb", "4a", 0, 0, 0], ["Ru", "8c", 0.25, 0.25, 0.25], ["Zn", "4b", 0.5, 0.5, 0.5]], "relaxed_in": "r²SCAN", "starting_structure": "a calculated one from the Open Quantum Materials Database"}, "ground_state": {"method": "r²SCAN", "program": "dft", "energy_above_hull_meV_per_atom": 0, "magnetic_order": "none"}, "notes_on_the_results": {"notes": ["The mean ε₁ first rises through zero at 1.08 eV, but with an ε₂ of 7.2 that is too damped to count as a plasmon. The lowest zero that is sharp, or has little loss, is the plasmon at 15.25 eV.", "Up to 8 eV, the mean ε₂ of the transitions between bands has a local peak of 48 at 3.0 eV. It is already over 1 at 0.3 eV, the lowest energy that is looked at, so no onset is given. A clear window, in which it stays under 1 just above the plasmon, is looked for only where the plasmon lies under 5 eV.", "Between 0.5 and 5 eV, a small sphere of it in water absorbs with its most prominent peak at 1.05 eV, where its cross-section for each volume is 15 μm² per μm³ and ε is −2.6 + 7.5i. By 5 eV that cross-section has risen further, to 38. The sphere's plasmon needs ε₁ near −3.5 and a small ε₂.", "The remaining notes are on the crystal's structure and ground state.", "Learned potentials relaxed some other structures of this formula and put them higher, and DFT didn't calculate them, so one may still be lower."]}, "run_times": {"this_property": ["r²SCAN single point with independent-particle optics (4 atoms, 1,024 k-points, 63 bands, k·p interpolation between the k-points): 22 s on 4 vCPUs (AMD EPYC)."]}}